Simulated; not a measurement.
{"formula": "TbVO4", "space_group": "I4_1/amd", "property": "large polarons", "method": {"name": "r²SCAN, by Fröhlich's model and Feynman's solution of it, from the band masses, the Born charges and the vibrations at Γ", "program": "our DFT code", "known_error": "In our tests on six simple semiconductors and halides, the electrons' coupling lay within 20% of the value that follows from measurements in five (listed by Devreese, arXiv:cond-mat/0004497) and was half of it in CuCl (whose measured phonon we took from memory), and holes, edges of d or f bands and compounds of Pb, Bi or Po weren't tested; none of those tests used our PAW files with 4f in the core."}, "notes": ["With 4f held in the core, the band edges are those of the other electrons, and the real crystal may have a 4f level between them.", "Masses are in electron masses, at the polar phonons' energy from each band edge, and α is the Fröhlich coupling. The model leaves out short-range forces, which can trap a carrier whatever its α.", "The remaining notes are on the crystal's structure and ground state.", "Tb is calculated as trivalent, with its 4f electrons held in the core, so their moment and levels are left out. Its PAW file is pslibrary's, regenerated with an added f projector that was set by agreement with VASP.", "Tb's filled 4f level can really lie above the anions' bands, and narrow the gap greatly.", "The gap in r²SCAN is usually too narrow, unless a real 4f level lies inside it."], "caution": "Some of these results are doubtful; see the notes after them.", "structure": {"origin_choice": 2, "cell": {"a": 7.157, "c": 6.291}, "sites": [["Tb", "4a", 0, 0.75, 0.125], ["V", "4b", 0, 0.25, 0.375], ["O", "16h", 0, 0.0667, 0.2015]], "relaxed_in": "r²SCAN", "starting_structure": "a measured one from the Crystallography Open Database"}, "values": {"electron_frohlich_coupling": 2.68, "electron_polaron_binding_meV": 171, "electron_polaron_mass_m_e": 2.0, "hole_frohlich_coupling": 5.73, "hole_polaron_binding_meV": null, "hole_polaron_mass_m_e": null, "mean_longitudinal_polar_phonon_meV": 62}, "ground_state": {"method": "r²SCAN", "program": "our DFT code", "energy_above_hull_meV_per_atom": 0, "magnetic_order_without_4f_moments": "none"}, "notes_on_the_results": {"notes": ["ε∞ is 3.98 and ε₀ is 10.9, and 1/ε∞ − 1/ε₀, as a mean over directions, is 0.158. The longitudinal polar modes that screen most lie between 30 and 119 meV. One mean stands for them only roughly.", "Electrons, at Γ: the conductivity mass is 1.2, and α uses ⟨√m⟩² = 1.2. Summed over the polar modes, α is 2.68, and with a mean phonon of 62 meV the length √(ħ/2mω) is 7.3 Å. The polaron is bound by 171 meV, and its mass is 2.0.", "Holes, at Γ: the conductivity mass is 4.6, and α uses ⟨√m⟩² = 5.5. Summed over the polar modes, α is 5.73, and with a mean phonon of 62 meV the length √(ħ/2mω) is 3.3 Å. The polaron is bound by 395 meV, and its mass is 93. With the band's anisotropy, the coupling is taken to add to the polaron's mass as α = 7.42 would in a round band. By direction and band, the masses run from about 2.9 to 17 or more, so one mass stands for them only roughly. The polaron's binding and mass count as no value, since so strongly coupled a carrier may well trap itself and hop, which a large polaron's model doesn't describe.", "The remaining notes are on the crystal's structure and ground state.", "An estimate puts this formula's other structure higher. It rests on a stored DFT result in our DFT code's r²SCAN+rVV10, shifted by a fit to the scale of our DFT code's r²SCAN. Only the shift depends on a structure that a learned potential relaxed."]}, "run_times": {"this_property": ["Our DFT code, r²SCAN DFPT Γ-point phonons, permittivity and Born charges with their ground state (12 atoms, 4×4×4 k-mesh): 3.9 min on 16 vCPUs (Intel Xeon).", "Our DFT code, r²SCAN single point with band energies (12 atoms, 4×4×4 k-mesh, bands at 49 k-points): 12 s on 4 vCPUs (Intel Xeon).", "Together these used 63 vCPU-minutes."]}}